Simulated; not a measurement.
{"formula": "Ba5SrAu5", "space_group": "C2/m", "property": "surface energy and work function", "of": {"face": "(1 0 1)", "termination": "Ba5SrAu5, with Ba5SrAu5 at 3.30 Å beneath it as cut"}, "method": {"name": "r²SCAN on a slab", "program": "dft", "known_error": "In our r²SCAN tests, work functions were 0.2 eV too low on average and up to 0.7 (37 faces of 16 crystals), and five elements' mean surface energies within 21% of measurement; compounds' are untested."}, "notes": ["The surface stress is rough: in our test on one face of a metal, it went from 0.8 to 1.9 N/m with the mesh and the thickness.", "The cut breaks 6.1 Ba–Au (3.26 to 3.35 Å) and 1.5 Sr–Au (3.25 Å) bonds per nm², for the two new faces together.", "The slab is bare and stoichiometric. A learned potential (PET-OMat) chose its cut and starting positions, from which r²SCAN relaxed it. A reconstruction may have been missed, and no other thickness was tried.", "The values leave out spin–orbit coupling."], "caution": "Some of these results are doubtful; see the notes after them.", "structure": {"cell": {"a": 14.807, "b": 6.574, "c": 9.35, "beta": 108.52}, "sites": [["Ba", "2a", 0, 0, 0], ["Ba", "4i", 0.3261, 0, 0.1719], ["Ba", "4i", 0.3292, 0, 0.6566], ["Sr", "2c", 0, 0, 0.5], ["Au", "2d", 0, 0.5, 0.5], ["Au", "4i", 0.1592, 0, 0.334], ["Au", "4i", 0.1634, 0, 0.8278]], "relaxed_in": "r²SCAN", "starting_structure": "a calculated one from the Alexandria database", "slab": {"atoms": 44, "thickness_A": 13.2, "surface_cell": {"a": 6.57, "b": 19.86, "gamma": 90.0}}}, "values": {"surface_energy_J_per_m2": 0.38, "work_function_eV": 2.41, "tensile_surface_stress_averaged_over_directions_N_per_m": 0.3, "outer_atoms_move_out_from_slab_middle_A": {"Ba": {"least": -0.15, "greatest": 0.07}, "Au": -0.03, "Sr": -0.21}}, "ground_state": {"method": "r²SCAN", "program": "dft", "energy_above_hull_meV_per_atom": 35, "magnetic_order": "none"}, "notes_on_the_results": {"notes": ["The atoms of so soft a crystal can stay where the learned potential left them, with forces under the limit, so the outer atoms' moves are unsure."]}, "run_times": {"this_property": ["The learned potential PET-OMat, first guess at the structure, which DFT may not use (11 atoms): 9 s on 4 vCPUs (AMD EPYC).", "The learned potential PET-OMat, screening and relaxations of candidate slabs, 3 runs (at most 112 atoms): from 35 s (1 face) to 3.0 min (15 faces) on 16 vCPUs (Intel Xeon), summing to 4.4 min.", "r²SCAN relaxation in a fixed cell, 4 runs (cell with vacuum, 4 steps): from 50 s (44 atoms, 12 k-points) to 2.2 min (44 atoms, 15 k-points) on 16 vCPUs, summing to 6.3 min.", "r²SCAN single point, 8 runs: from 26 s (11 atoms, 648 k-points) to 3.4 min (44 atoms, 27 k-points, cell with vacuum) on 16 vCPUs, summing to 10 min.", "Together these used 5.6 vCPU-hours.", "These runs were for 4 cuts of its faces together."]}}